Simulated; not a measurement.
{"formula": "Pd12Cu6In", "space_group": "R-3", "property": "plasma frequency and Fermi velocity", "method": {"name": "r²SCAN", "program": "The DFT code and BoltzTraP2 26.3.1", "known_error": "In our tests on 28 metals, its plasma frequencies missed the measured ones by 13% in the median and were mostly too high, most of all in the magnets Fe and FeSn, at 1.7 and 2.6 times the measured."}, "notes": ["BoltzTraP2 interpolated the bands from 9250 irreducible k-points. The sums over the Fermi surface are at 300 K, without spin–orbit coupling. The plasma frequency is Drude's, unscreened. All electrons are taken to have one mean free path λ, which isn't calculated. Correlations that make electrons heavier are left out."], "values": {"plasma_frequency_eV": 3.46, "rms_fermi_velocity_1e5_m_per_s": 3.1, "resistivity_times_mean_free_path_1e-16_ohm_m2": 18.1, "lowest_plasma_frequency_eV": 3.0, "highest_plasma_frequency_eV": 4.22, "resistivity_times_mean_free_path_along_best_axis_1e-16_ohm_m2": 12.8, "resistivity_times_mean_free_path_along_worst_axis_1e-16_ohm_m2": 22.9}, "structure": {"cell": {"a": 11.832, "c": 6.665}, "sites": [["Pd", "18f", 0.0123, 0.1422, 0.6621], ["Pd", "18f", 0.0646, 0.5594, 0.6718], ["Cu", "18f", 0.0336, 0.2801, 0.3288], ["In", "3a", 0, 0, 0]], "relaxed_in": "r²SCAN", "starting_structure": "a calculated one from the Alexandria database"}, "ground_state": {"method": "r²SCAN", "program": "dft", "energy_above_hull_meV_per_atom": 31, "magnetic_order": "none"}, "notes_on_the_results": {"notes": ["The plasma frequency is 3.00 eV in the ab plane and 4.22 along c, with a root mean square of 3.46. On their own k-mesh, these sums have 0.67 states per eV and atom at the Fermi level.", "The resistivity times λ is 22.9 × 10⁻¹⁶ Ω m² in the ab plane and 12.8 along c, with a harmonic mean of 18.1."]}, "run_times": {"this_property": ["r²SCAN single point with band energies, 39 runs (19 atoms, 200 k-points): from 29 s (bands at 60 k-points) to 2.3 min (bands at 462 k-points) on 16 vCPUs, summing to 60 min.", "BoltzTraP2, band interpolation and Boltzmann transport, 4 runs (19 atoms): from 7 s (12 bands, 60 irreducible k-points) to 16 s (14 bands, 1,170 irreducible k-points) on 4 vCPUs, summing to 45 s.", "BoltzTraP2, band interpolation and Boltzmann transport, 2 runs (19 atoms, 14 bands): 45 s (3,299 irreducible k-points) and 4.5 min (9,250 irreducible k-points) on 32 vCPUs (AMD EPYC).", "Together these used 19 vCPU-hours."]}}